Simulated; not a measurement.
{"formula": "Li2Sn(OH)6·2H2O", "space_group": "P2_1/c", "property": "band gap under pressure", "method": {"name": "r²SCAN+rVV10, from cells of slightly less and more volume with the shape and atoms relaxed, at 0 K", "program": "dft", "known_error": "In our tests of r²SCAN on nine mostly stiff crystals without moments, the gap's dE/d ln V was on average 1.0 eV from the measured one and its dE/dP 7 meV per GPa, though a soft crystal's error per GPa can be many times that."}, "notes": ["Its molecules, chains or layers are only weakly bound to one another, so the modulus, and any slope per GPa, is rough.", "The slopes leave out spin–orbit coupling, which can change them.", "The remaining notes are on the crystal's structure and ground state.", "The gap in r²SCAN+rVV10 is typically 20 to 30% too narrow, by our tests."], "values": {"gap_slope_with_pressure_meV_per_GPa": 79.3, "gap_slope_with_log_volume_eV": -3.85, "least_direct_gap_slope_with_log_volume_eV": -4.0, "hydrostatic_bulk_modulus_GPa": 48.5}, "structure": {"cell": {"a": 6.043, "b": 10.284, "c": 5.957, "beta": 117.98}, "sites": [["Li", "4e", 0.3274, 0.0665, 0.655], ["Sn", "2a", 0, 0, 0], ["O", "4e", 0.0896, 0.1165, 0.7721], ["O", "4e", 0.2111, 0.1202, 0.3074], ["O", "4e", 0.3261, 0.6057, 0.6051], ["O", "4e", 0.3497, 0.6281, 0.1792], ["H", "4e", 0.0646, 0.6227, 0.8894], ["H", "4e", 0.1507, 0.2103, 0.2885], ["H", "4e", 0.3014, 0.6972, 0.6328], ["H", "4e", 0.3594, 0.6242, 0.3515], ["H", "4e", 0.477, 0.1314, 0.3036]], "relaxed_in": "r²SCAN+rVV10", "starting_structure": "a measured one from the Crystallography Open Database"}, "ground_state": {"method": "r²SCAN+rVV10", "program": "dft", "energy_above_hull_meV_per_atom": 0, "band_gap_eV": 5.02, "band_gap_with_spin_orbit_eV": 5.02, "magnetic_order": "none"}, "notes_on_the_results": {"notes": ["With 2% less and more volume (steps of 0.02 in ln V), and the shape and atoms relaxed, the pressure changes by +1.03 and −0.91 GPa, which is a bulk modulus of 48.5 GPa. Each 1% of volume changes a by 0.28%, b by 0.43% and c by 0.29%, and the angles too.", "The r²SCAN+rVV10 gap changes by +78 meV when squeezed and by −76 meV when stretched, so dE/d ln V is −3.85 eV and dE/dP is 79.3 meV per GPa.", "The least direct gap changes by +82 meV when squeezed and by −78 meV when stretched, so its dE/d ln V is −4.00 eV and its dE/dP is 82.5 meV per GPa."]}, "run_times": {"this_property": ["r²SCAN+rVV10 relaxation in a fixed cell, 7 runs (42 atoms, 132 k-points): from 15 s (1 step) to 44 s (6 steps) on 16 vCPUs (AMD EPYC), summing to 3.5 min.", "r²SCAN+rVV10 single point with band energies, 3 runs (42 atoms, 32 k-points, bands at 48 k-points): 10 to 12 s each on 16 vCPUs (AMD EPYC), summing to 34 s.", "Together these used 65 vCPU-minutes."]}}